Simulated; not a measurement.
{"step": "HF* + O* → OH* + F*", "face": "Mo(321)", "about": "Part of a network of reactions for the thermal atomic layer deposition of Mo on itself. The slab was cut from the crystal at rev-vdW-DF2's lattice (a = 3.149 Å), and is 8.2 Å thick, with its lowest 45% of atoms held. It has narrow (110) terraces, between close-packed steps. In rev-vdW-DF2's tests of this slab with Cl, CO and an adatom, a finer k-mesh than the energies' moved an energy of adsorption by up to 0.02 eV (0.9%), a wider cell (where the site was the same) by 0.010 eV (0.5%), and more held layers by 0.007 eV (0.4%), where the percentages are of those energies' mean size.", "method": "Plane-wave PAW DFT in our DFT code. rev-vdW-DF2 made the structures and vibrations, from starts that learned potentials proposed, and r²SCAN+rVV10, optB88-vdW and RPBE are single points on those structures. optB88-vdW is close kin to rev-vdW-DF2, so their agreement shows little, and RPBE has no dispersion, so it binds large fragments too weakly. A star marks what is adsorbed. Each fragment is alone in its cell on a clean face, where a film that grows is crowded and rough. Energies are electronic, with no zero-point energy unless they say so. The slab is Mo66, with its lowest 30 atoms held, in a cell of 1.11 nm² by 25 Å, with a dipole correction. Its k-mesh is 2×2 shifted for structures and 3×3 for energies, which are extrapolated from a Gaussian smearing of 0.2 eV. Each energy had a search for lower electronic states. rev-vdW-DF2's also tested for a magnet, and the other methods have spin only where it found one. Wavenumbers are with the slab held still, so by the reduced mass the stretch of a bond to one of its atoms is too low, by up to about half where that atom is much the lighter. Reactants and products are each at their lowest found, and apart, from runs that aren't among those timed here. Atoms count as bonded within 1.22 times the sum of their covalent radii plus 0.1 Å, and hollows of different stacking aren't told apart.", "search": "The learned potential PET-MAD began 18 scans and 40 guesses with the bonds half made, and refined the lowest, which it also tried at 24 other places. Another learned potential climbed from 32 copies of the lowest tops. DFT tried 2 of the lowest paths, and a lower one may exist. Moves between sites and conformers are taken to be faster than the step. One calculator jumped between all these structures, which is the likely cause of any warning on its trajectory's energy.", "known_errors": ["Against 15 barriers of small molecules on Ru, Rh, Ir and NiAl, derived from measurements (three are those of functionals that match molecular beams, one of them RPBE), the mean absolute error was 0.41 eV (46% of the mean size) in rev-vdW-DF2, 0.50 (55%) in r²SCAN+rVV10, 0.35 (39%) in optB88-vdW and 0.16 (18%) in RPBE. On average rev-vdW-DF2 put the 7 from the gas 0.56 eV (77%) too low, the 5 splittings on the surface 0.29 eV (31%) too low and the 3 recombinations 0.28 eV (22%) too high. In rev-vdW-DF2, 29 differences between them of over 0.2 eV (0.87 on average) were 58% off, and 86% had the right sign. So rev-vdW-DF2 missed our pass mark (0.2 eV and 25%, with differences under 50% off and 85% right in sign). RPBE met it. Trends between faces are barely tested. No measured case had a halogen, a precursor or a large ligand, or was on Mo or a silicide.", "A random 162 steps were searched again on PET-MAD alone, about three times as hard and from another seed. In rev-vdW-DF2 its top was over 0.1 eV lower (about 14% of a typical barrier) in 24, and that much higher in 11. Only 10 of the lower ones were converged saddles that lead to the products, and those were at most 0.5 eV lower.", "As a test of the program alone, VASP made r²SCAN+rVV10 single points on the same structures for 1099 steps of smaller fragments without spin. Its barriers differed from our DFT code's by a mean 0.004 eV (0.6% of their mean size), and by at most 0.03."], "outcome": "The top is a saddle that was converged on DFT's forces, with a negative curvature along its mode. DFT relaxations from its two sides gave the structures before and after it. Those could stop at 0.05 eV/Å, so either may be a shelf and no true minimum.", "top_above_the_reactants_eV": {"rev-vdW-DF2": 0.03, "r²SCAN+rVV10": 0.01, "optB88-vdW": 0.0, "RPBE": 0.15, "range": "0.15 eV, of values near zero (0.03 eV without RPBE)"}, "reaction_energy_eV": {"rev-vdW-DF2": -1.35, "r²SCAN+rVV10": -1.51, "optB88-vdW": -1.42, "RPBE": -1.43, "range": "0.16 eV, 11% of their mean size (0.16 eV without RPBE)", "signs": "agree"}, "rates": {"about": "By transition-state theory, at kT/h over the highest in free energy of the top and the two sides, with no tunnelling, diffusion or count of equivalent paths. Where two fragments meet, a constant is per site, and is to be multiplied by both coverages. The adsorbate's atoms vibrate harmonically on a rigid slab, with imaginary modes and those under 50 cm⁻¹ raised to that, which understates the entropy of what is loosely bound.", "°C": [200, 300, 400], "forward": {"rev-vdW-DF2_zero_point_change_to_the_top_eV": -0.02, "rev-vdW-DF2_prefactor_over_the_top_at_300_°C_per_s": "1.1e+12", "log10_rate_constant_per_s": {"rev-vdW-DF2": [12.0, 12.0, 11.9], "r²SCAN+rVV10": [12.2, 12.1, 12.1], "optB88-vdW": [12.3, 12.2, 12.2], "RPBE": [10.7, 10.9, 11.1], "range": [1.6, 1.3, 1.1], "range_without_RPBE": [0.3, 0.2, 0.3]}}, "backward": {"rev-vdW-DF2_zero_point_change_to_the_top_eV": -0.09, "rev-vdW-DF2_prefactor_over_the_top_at_300_°C_per_s": "3.0e+12", "log10_rate_constant_per_s": {"rev-vdW-DF2": [-1.2, 1.2, 2.8], "r²SCAN+rVV10": [-2.7, -0.1, 1.8], "optB88-vdW": [-1.6, 0.8, 2.5], "RPBE": [-3.3, -0.5, 1.4], "range": [2.1, 1.7, 1.4], "range_without_RPBE": [1.5, 1.3, 1.0]}}}, "in_rev-vdW-DF2": {"apart": {"HF*": "F to 1 Mo", "O*": "O to 3 Mo", "F*": "F to 2 Mo", "OH*": "O to 2 Mo"}, "along_the_path": {"before": {"eV_against_the_top_on_the_structures_mesh": 0.0, "parting_F1–H2_Å": 1.04, "forming_H2–O3_Å": 1.4, "bonded": "F to 1 Mo; O to 3 Mo"}, "top": {"eV_against_the_top_on_the_structures_mesh": 0.0, "parting_F1–H2_Å": 1.1, "forming_H2–O3_Å": 1.3, "bonded": "F to 1 Mo; O to 3 Mo"}, "after": {"eV_against_the_top_on_the_structures_mesh": -0.25, "parting_F1–H2_Å": 2.52, "forming_H2–O3_Å": 0.97, "bonded": "F to 1 Mo; O to 3 Mo"}}, "at_the_top": {"bonds_to_the_slab_Å": {"F1–Mo(s)": [2.26], "O3–Mo(s)": [2.09, 2.13, 2.2]}, "own_bonds_Å": {"F1–H2": 1.1}, "bader_charge_e": -1.26, "bader_charges_e": {"F1": -0.74, "H2": 0.67, "O3": -1.18}, "work_function_eV": {"clean": 4.45, "with_it": 4.54}, "d_band_centre_of_the_bonded_atoms_when_clean_eV": -0.18, "largest_move_of_a_slab_atom_Å": 0.18, "wavenumbers_cm-1": "184i 103 198 260 388 445 1032 1086 1390", "structure_Å": "F1 0.00 0.00 1.54; H2 -0.18 1.08 1.50; O3 -0.23 2.29 1.02; Mo(s) 0.60 -0.32 -0.62; Mo(s) -1.43 1.67 -0.72; Mo(s) -0.48 4.12 0.03; Mo(s) 1.62 2.11 -0.01"}}, "run_times": ["a search for a fragment's poses with the learned potential PET-MAD (68 atoms): 65 s on 16 vCPUs (AMD EPYC).", "a search for a step's saddles with the learned potential PET-MAD (69 atoms): 924 s on 16 vCPUs (Intel Xeon).", "rev-vdW-DF2 search for a saddle and its ends in our DFT code, with the learned potential PET-MAD choosing the steps, 2 runs (69 atoms): 330 to 649 s each on 16 vCPUs (AMD EPYC).", "rev-vdW-DF2 relaxation of a slab in our DFT code (66 atoms): 29 s on 16 vCPUs (AMD EPYC).", "rev-vdW-DF2 single point on a slab in our DFT code, with a search for lower electronic states, 3 runs (66 to 69 atoms): 16 to 300 s each on 16 vCPUs (AMD EPYC).", "r²SCAN+rVV10 single point on a slab in our DFT code, with a search for lower electronic states, 2 runs (66 to 69 atoms): 117 to 184 s each on 16 vCPUs (AMD EPYC).", "optB88-vdW single point on a slab in our DFT code, with a search for lower electronic states, 2 runs (66 to 69 atoms): 36 to 67 s each on 16 vCPUs (AMD EPYC, Intel Xeon).", "RPBE single point on a slab in our DFT code, with a search for lower electronic states, 2 runs (66 to 69 atoms): 34 to 106 s each on 16 vCPUs (AMD EPYC, Intel Xeon).", "searches for saddles and their ends with a learned potential, and not DFT (69 atoms): 27 s on one shared H100.", "rev-vdW-DF2 force constants of an adsorbate by finite differences in our DFT code (69 atoms): 516 s on 16 vCPUs (Intel Xeon)."]}